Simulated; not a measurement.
{"material": "amorphous SiO₂/largely crystalline HfO₂ with an oxide layer of 50% Ce and 50% Gd, at 10.9×10¹⁴ cations/cm²", "family": "thinner and thicker dipole layers between amorphous silica and largely crystalline hafnia", "design": {"dopant": "Ce", "codopant": "Gd", "share": 50, "cations": 12}, "added_cations_1e14_per_cm2": {"Ce": 5.44, "Gd": 5.44}, "method": "Learned potentials made this structure. NEP89 quenched the two films, and PET-MAD relaxed them, and then, with every mass set to 25 u, melted the middle of the stack at 5000 K, held it at 3200 K for 4.5 ps, cooled it to 1400 K in 9 ps and then to 100 K, and relaxed it. r²SCAN in VASP at 420 eV (PAW, Γ point, dipole correction) then relaxed it for up to 12 steps, towards 0.12 eV/Å. Atoms tagged 0 stayed where the potentials put them, and those tagged 2 moved as one body. A threshold shift is the vacuum step of a blank, which is the same stack with a layer of HfO₂, less this stack's. The learned potential is poor for open 4f shells, so it melted Y in place of Gd, and only the DFT relaxation tells the two apart. There Gd is trivalent, with its 4f electrons held in the core, so their levels are left out of the gap. Our DFT code has no PAW file of Eu, Gd or Yb with 4f in the core, so VASP calculated these cells. The undoped ones are our DFT code's. The blank's layer has as many cations as this one. What HSE06 adds to the blank is taken from a blank with eight. No cell was tested for whether bonds still join the silica to the hafnia.", "check_against_measurements": "At this dose the method failed its check. With La, Al and Y, mean shifts from the blank were 0.37 V off, where predicting no shift gives 0.29, though the three came out in the measured order. From the stack with no layer, which wasn't the check's zero, they were 0.20 V off. The measured values were interpolated or scaled from other doses, and the other elements and quantities are unchecked at this one. No measured shift was compared for Ce. Measured with Gd alone, in other stacks: about −0.35 V from a cap of unknown dose, though +0.11 V without the gate's silicon overlayer (Caraveo-Frescas et al., Applied Physics Letters, 2012).", "limits": "There is no silicon channel, gate metal or fixed charge, and the layer was put at the interface by hand. The potentials have no explicit long-range electrostatics. PET-MAD's energies favour large dipoles more than r²SCAN's do, so it probably exaggerates differences between layers. The slab's free faces can set its gap. The melt's height is fixed by an assumed volume for each oxide, which the added thickness mostly repeats.", "note": "This is one small glass. Its step scatters from glass to glass by 0.6 to 1.2 V, depending on the layer, so only the mean of many is a prediction. A state's shares are of its weight inside VASP's PAW spheres, and another division would give other shares.", "zero_of_the_shifts": "The blank only adds HfO₂ to HfO₂, which should shift nothing, yet its vacuum step lies 0.41 ± 0.05 V from that of the stack with no layer, for an unknown cause. So the zero of these shifts is unsure by about that much, and those from the blank were mostly more negative than the measured ones.", "threshold_shift_of_all_cells_V": {"mean": -0.702, "standard_error": 0.07, "cells": 125, "mean_from_the_stack_with_no_layer": -0.285}, "r2SCAN": {"vacuum_step_hafnia_less_silica_eV": -1.07, "slab_gap_eV": 1.391, "highest_filled_state_shares": {"Si": 0.0, "O": 0.86, "Hf": 0.02, "Gd": 0.01, "Ce": 0.11}, "lowest_empty_state_shares": {"Si": 0.0, "O": 0.02, "Hf": 0.0, "Gd": 0.0, "Ce": 0.98}, "threshold_shift_V": -0.535, "largest_force_left_eV_per_angstrom": 0.268, "dopants": {"Ce": {"effective_coordination_number": 5.18, "oxygen_bond_angstrom": 2.243, "share_of_its_oxygens_on_Si": 0.21, "share_of_its_oxygens_on_Hf": 0.61}, "Gd": {"effective_coordination_number": 5.17, "oxygen_bond_angstrom": 2.282, "share_of_its_oxygens_on_Si": 0.25, "share_of_its_oxygens_on_Hf": 0.5}}, "Si_O_Si_bridges": 43, "oxygens_on_one_Si": 10, "O_O_bonds": 0}, "structure_from_the_learned_potentials": {"cell_angstrom": [10.5, 10.5, 31.0], "elements": "Si Si Si O Si O Si O O O O Si Si Si Si O O Si O Si Si O O Si O Si O O Si O O Si O Si O Si Si O Si Si Si O O O O O O O O Si O O O O Si O O O O O O O O O O O O O O O O O O Hf Hf O O O O O O O O O Hf O O O O O O O O Hf O O O Hf O Hf O O Hf O Hf Hf Hf O O O Hf O O Hf Hf O O Hf O O Hf Hf O O O Hf Hf O O Hf Hf O Hf O O O O Hf Hf O O Hf O O O O Gd O O Gd O Gd O O O O O O Gd Ce O O O Ce O Ce O O Ce O O Ce O Ce O Gd Gd", "tags": "101111000111011101011101101001101000010001110000010101001001000001010111211112112111222122212111221211221122222222112222112121111211212112121221111111111111111111111111111111111", "positions_angstrom": [[3.049, 7.191, 11.411], [4.583, 10.281, 6.274], [6.137, 7.481, 11.303], [8.819, 10.442, 12.404], [7.396, 9.771, 12.919], [8.316, 3.99, 10.207], [7.96, 3.932, 8.659], [3.571, 0.845, 5.516], [2.392, 4.998, 7.778], [2.929, 3.234, 10.945], [6.004, 7.054, 9.775], [8.883, 6.536, 12.212], [2.43, 1.911, 6.033], [6.103, 1.976, 12.728], [4.486, 3.054, 10.643], [2.796, 0.44, 9.786], [4.439, 0.126, 7.877], [6.313, 5.556, 16.48], [9.932, 1.533, 7.532], [8.707, 3.52, 11.671], [9.749, 0.802, 11.367], [4.663, 7.169, 11.971], [4.771, 2.489, 9.054], [1.787, 9.869, 10.482], [3.107, 6.57, 9.896], [3.667, 1.329, 8.678], [2.673, 8.79, 11.316], [2.744, 3.464, 5.604], [8.448, 7.494, 6.831], [9.365, 7.084, 13.625], [10.072, 0.139, 16.084], [3.612, 7.319, 6.561], [6.529, 7.113, 16.854], [7.721, 10.218, 6.092], [0.664, 5.128, 5.912], [2.115, 6.365, 8.609], [6.062, 6.389, 8.299], [7.457, 2.822, 12.359], [2.249, 4.91, 6.153], [8.604, 1.15, 8.386], [9.87, 1.815, 5.928], [5.136, 1.773, 11.476], [0.713, 8.951, 9.614], [9.394, 7.308, 10.858], [9.361, 3.34, 5.591], [0.924, 1.578, 5.463], [7.606, 2.42, 8.201], [9.434, 7.773, 8.108], [8.337, 8.736, 5.79], [10.254, 7.637, 9.488], [4.711, 6.505, 7.439], [9.907, 2.418, 11.743], [7.852, 10.403, 7.705], [6.445, 0.524, 13.333], [9.651, 4.77, 6.334], [9.295, 4.494, 7.907], [0.65, 6.314, 9.268], [6.132, 10.405, 5.747], [3.072, 6.178, 5.505], [0.815, 4.577, 14.595], [4.128, 8.732, 5.975], [7.008, 7.414, 7.524], [8.808, 6.131, 6.0], [6.715, 4.896, 8.289], [2.352, 7.602, 7.57], [5.533, 2.842, 13.956], [8.712, 0.802, 5.349], [0.747, 0.235, 11.393], [2.51, 1.845, 7.66], [9.002, 0.808, 9.918], [7.214, 6.472, 12.064], [9.287, 4.894, 12.359], [8.623, 1.714, 25.578], [1.425, 6.78, 21.283], [8.667, 10.366, 21.227], [2.548, 8.494, 21.598], [10.266, 6.822, 20.134], [8.592, 3.465, 23.623], [10.046, 1.583, 22.054], [10.07, 5.333, 22.095], [0.938, 8.7, 25.651], [4.574, 10.185, 20.536], [4.847, 2.361, 16.789], [1.937, 4.817, 21.38], [4.747, 5.203, 24.108], [8.626, 8.707, 25.587], [8.59, 10.454, 23.631], [10.299, 8.984, 22.0], [5.867, 3.456, 23.811], [3.377, 1.707, 25.59], [8.595, 6.965, 23.622], [7.427, 2.095, 18.273], [0.622, 6.959, 23.822], [3.563, 3.468, 21.095], [6.054, 3.433, 20.287], [1.369, 2.064, 13.76], [3.378, 8.698, 25.578], [7.336, 6.956, 25.204], [4.736, 1.988, 21.945], [10.002, 5.211, 24.109], [8.742, 3.531, 20.615], [7.139, 5.327, 21.955], [7.331, 3.46, 25.204], [3.343, 6.936, 23.63], [8.574, 6.662, 21.332], [5.65, 1.243, 20.083], [10.003, 8.706, 24.121], [3.337, 10.46, 23.633], [3.338, 3.447, 23.624], [3.376, 5.194, 25.584], [10.003, 1.708, 24.116], [0.936, 1.709, 25.646], [0.933, 5.208, 25.642], [7.334, 10.458, 25.212], [3.655, 8.706, 19.526], [6.988, 5.336, 14.975], [0.615, 3.458, 23.825], [2.087, 10.454, 25.221], [6.187, 8.704, 25.635], [0.616, 10.456, 23.838], [7.203, 3.29, 21.902], [5.67, 5.547, 20.374], [6.182, 5.207, 25.633], [2.293, 5.246, 17.084], [8.623, 5.215, 25.574], [8.738, 3.667, 18.537], [3.691, 3.8, 17.628], [4.049, 4.779, 19.382], [1.865, 2.174, 21.094], [2.086, 6.95, 25.214], [0.231, 3.501, 21.327], [7.223, 10.383, 19.451], [4.746, 1.708, 24.113], [7.855, 8.502, 21.111], [6.184, 1.713, 25.637], [7.217, 1.287, 21.55], [7.538, 6.194, 19.628], [4.754, 8.702, 24.111], [8.624, 0.379, 17.885], [5.862, 10.457, 23.827], [9.842, 2.138, 17.674], [2.087, 3.454, 25.212], [5.868, 6.952, 23.813], [4.588, 5.043, 21.996], [6.98, 4.438, 17.453], [8.809, 3.049, 15.189], [6.893, 8.242, 18.927], [5.314, 4.328, 11.23], [7.035, 0.28, 16.384], [1.723, 3.926, 12.607], [4.759, 5.098, 16.316], [0.642, 6.226, 18.125], [9.828, 0.318, 19.637], [2.104, 6.363, 12.394], [8.603, 8.841, 17.56], [2.26, 7.115, 19.49], [0.396, 3.739, 19.355], [3.472, 4.655, 13.803], [9.397, 8.697, 15.54], [6.683, 2.371, 16.057], [2.074, 10.16, 19.46], [6.695, 8.96, 11.667], [0.419, 7.135, 16.053], [0.328, 2.193, 15.417], [4.805, 9.005, 17.908], [2.445, 6.256, 15.149], [3.789, 2.282, 19.3], [2.095, 2.524, 17.069], [1.669, 10.365, 21.683], [7.457, 8.912, 14.275], [3.963, 7.658, 15.028], [5.389, 5.017, 13.332], [5.125, 7.434, 20.13], [1.368, 1.608, 18.785], [9.523, 5.049, 17.314], [9.355, 5.26, 15.136], [5.606, 8.878, 15.892]]}, "structure_after_r2SCAN": {"cell_angstrom": [10.5, 10.5, 31.0], "elements": "Si Si Si O Si O Si O O O O Si Si Si Si O O Si O Si Si O O Si O Si O O Si O O Si O Si O Si Si O Si Si Si O O O O O O O O Si O O O O Si O O O O O O O O O O O O O O O O O O Hf Hf O O O O O O O O O Hf O O O O O O O O Hf O O O Hf O Hf O O Hf O Hf Hf Hf O O O Hf O O Hf Hf O O Hf O O Hf Hf O O O Hf Hf O O Hf Hf O Hf O O O O Hf Hf O O Hf O O O O Gd O O Gd O Gd O O O O O O Gd Ce O O O Ce O Ce O O Ce O O Ce O Ce O Gd Gd", "tags": "101111000111011101011101101001101000010001110000010101001001000001010111211112112111222122212111221211221122222222112222112121111211212112121221111111111111111111111111111111111", "positions_angstrom": [[3.079, 7.253, 11.373], [4.583, 10.281, 6.274], [6.145, 7.547, 11.252], [8.791, 10.512, 12.388], [7.341, 9.843, 12.809], [8.32, 4.026, 10.2], [7.96, 3.932, 8.659], [3.571, 0.845, 5.516], [2.392, 4.998, 7.778], [2.922, 3.367, 10.782], [6.0, 7.085, 9.745], [8.865, 6.574, 12.187], [2.43, 1.911, 6.033], [6.057, 2.051, 12.735], [4.487, 3.13, 10.611], [2.781, 0.468, 9.785], [4.439, 0.126, 7.877], [6.563, 5.65, 16.293], [9.932, 1.533, 7.532], [8.685, 3.54, 11.662], [9.749, 0.849, 11.357], [4.674, 7.246, 11.907], [4.771, 2.489, 9.054], [1.774, 9.897, 10.467], [3.114, 6.592, 9.881], [3.667, 1.329, 8.678], [2.678, 8.835, 11.294], [2.744, 3.464, 5.604], [8.448, 7.494, 6.831], [9.415, 7.151, 13.554], [10.258, 0.231, 15.934], [3.612, 7.319, 6.561], [6.756, 7.22, 16.683], [7.721, 10.218, 6.092], [0.664, 5.128, 5.912], [2.115, 6.365, 8.609], [6.062, 6.389, 8.299], [7.474, 2.726, 12.281], [2.249, 4.91, 6.153], [8.604, 1.15, 8.386], [9.87, 1.815, 5.928], [5.023, 1.855, 11.532], [0.717, 8.966, 9.596], [9.382, 7.323, 10.826], [9.361, 3.34, 5.591], [0.924, 1.578, 5.463], [7.606, 2.42, 8.201], [9.434, 7.773, 8.108], [8.337, 8.736, 5.79], [10.257, 7.653, 9.478], [4.711, 6.505, 7.439], [9.929, 2.472, 11.705], [7.852, 10.403, 7.705], [6.376, 0.562, 13.298], [9.651, 4.77, 6.334], [9.295, 4.494, 7.907], [0.654, 6.321, 9.277], [6.132, 10.405, 5.747], [3.072, 6.178, 5.505], [0.848, 4.633, 14.475], [4.128, 8.732, 5.975], [7.008, 7.414, 7.524], [8.808, 6.131, 6.0], [6.715, 4.896, 8.289], [2.352, 7.602, 7.57], [5.638, 2.961, 13.987], [8.712, 0.802, 5.349], [0.726, 0.235, 11.395], [2.51, 1.845, 7.66], [9.006, 0.822, 9.913], [7.206, 6.561, 12.035], [9.236, 4.925, 12.349], [8.793, 1.83, 25.378], [1.647, 6.854, 21.152], [8.845, 10.505, 21.077], [2.718, 8.606, 21.454], [10.48, 6.999, 20.044], [8.763, 3.581, 23.423], [10.171, 1.716, 21.882], [10.24, 5.424, 21.906], [1.108, 8.816, 25.451], [4.838, 10.295, 20.284], [5.154, 2.503, 16.948], [2.125, 4.894, 21.236], [4.918, 5.318, 23.907], [8.797, 8.822, 25.387], [8.76, 10.569, 23.431], [10.452, 9.143, 21.833], [6.037, 3.571, 23.611], [3.547, 1.822, 25.389], [8.766, 7.08, 23.422], [7.824, 2.218, 18.079], [0.793, 7.074, 23.622], [3.748, 3.572, 20.993], [6.197, 3.512, 20.162], [1.496, 2.122, 13.582], [3.549, 8.813, 25.378], [7.507, 7.071, 25.004], [4.858, 2.043, 21.767], [10.173, 5.326, 23.909], [8.958, 3.676, 20.407], [7.326, 5.454, 21.768], [7.502, 3.576, 25.004], [3.514, 7.052, 23.429], [8.76, 6.802, 21.154], [5.906, 1.365, 19.988], [10.173, 8.821, 23.92], [3.508, 10.575, 23.433], [3.508, 3.562, 23.424], [3.547, 5.309, 25.384], [10.174, 1.824, 23.916], [1.106, 1.824, 25.446], [1.104, 5.324, 25.441], [7.505, 10.573, 25.012], [3.851, 8.791, 19.413], [7.101, 5.522, 14.724], [0.785, 3.574, 23.625], [2.258, 10.569, 25.021], [6.358, 8.819, 25.435], [0.786, 10.571, 23.638], [7.466, 3.454, 21.714], [5.862, 5.675, 20.21], [6.352, 5.322, 25.433], [2.457, 5.542, 16.898], [8.794, 5.33, 25.374], [9.151, 3.744, 18.358], [3.844, 4.005, 17.464], [4.297, 4.935, 19.174], [2.052, 2.24, 21.062], [2.257, 7.066, 25.014], [0.436, 3.585, 21.209], [7.5, 10.568, 19.323], [4.916, 1.823, 23.913], [8.036, 8.636, 20.959], [6.354, 1.829, 25.436], [7.388, 1.439, 21.424], [7.714, 6.355, 19.466], [4.925, 8.817, 23.911], [8.99, 0.456, 17.773], [6.032, 10.572, 23.627], [10.216, 2.181, 17.528], [2.257, 3.57, 25.012], [6.039, 7.068, 23.613], [4.771, 5.164, 21.813], [7.456, 4.596, 17.143], [8.949, 3.11, 15.174], [7.09, 8.429, 18.751], [5.339, 4.369, 11.242], [7.39, 0.173, 16.355], [1.644, 3.966, 12.413], [5.042, 5.101, 16.196], [0.776, 6.784, 17.923], [10.111, 0.429, 19.561], [2.14, 6.434, 12.376], [9.092, 8.861, 17.615], [2.477, 7.206, 19.377], [0.659, 3.694, 19.256], [3.439, 4.617, 13.729], [9.352, 8.853, 15.396], [6.916, 2.367, 16.001], [2.302, 10.226, 19.304], [6.676, 9.06, 11.522], [0.53, 7.362, 15.76], [0.561, 2.295, 15.321], [4.864, 9.033, 17.708], [2.384, 6.332, 14.892], [3.782, 2.497, 19.17], [2.34, 2.706, 16.836], [1.788, 10.472, 21.504], [7.406, 8.906, 14.102], [4.231, 7.435, 14.704], [5.335, 5.166, 13.368], [5.331, 7.558, 20.003], [1.716, 1.754, 18.658], [9.967, 5.191, 17.273], [9.408, 5.337, 15.124], [5.613, 8.852, 15.661]]}, "run_times": ["melt and quench of 2 cells with the learned potential PET-MAD, 64 runs (177 atoms): 2,506 to 5,642 s each on 4 vCPUs (AMD EPYC, Intel Xeon).", "r²SCAN relaxation in VASP, 128 runs (177 atoms): 2,319 to 20,330 s each on 16 vCPUs (AMD EPYC, Intel Xeon).", "HSE06 single point in VASP, 4 runs (177 atoms): 1,984 to 5,320 s each on 16 vCPUs (AMD EPYC)."]}